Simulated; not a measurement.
{"formula": "Ni2P2O7", "space_group": "P2_1/c", "property": "electric field gradients and quadrupole couplings", "method": {"name": "r²SCAN+U (U = 2.4 eV on Ni)", "program": "our DFT code", "known_error": "In our tests on 74 crystals, none a known magnet or with a U, 83 quadrupole couplings lay typically 10% from the measured ones, but small ones can be far off, and in four salts with nearly degenerate d orbitals Fe's Mössbauer splittings were mostly 1.6 to 3 times too large."}, "notes": ["The gradients are for atoms at rest. Vzz is the tensor's principal value of largest size. A coupling is the size of eQVzz/h, for the isotope's tabulated quadrupole moment Q (Stone, IAEA, INDC(NDS)-0833, 2021). A site's number counts its element's sites in the structure's order.", "The gradient at Ni is less sure than the known error says. In our repeats of gradients over 0.3 × 10²¹ V/m² that passed our other checks, our DFT code's and VASP's sizes differed by over a quarter at 17 of 48 sites of Ni and 12 of 44 of Ir, against 4% of all others.", "The gradients are those of the magnetic state, whose order, uneven filling of the orbitals or slight distortion can give a site a gradient or an asymmetry that the structure's symmetry forbids. Where it makes a site's atoms differ, the largest is given. An NQR line leaves out the hyperfine field of that order, which would split it.", "The remaining notes are on the crystal's structure and ground state.", "In our tests on oxides of divalent Mn or Ni, the gap in r²SCAN with a U was mostly too narrow, by up to 1.8 eV.", "r²SCAN+U can choose the wrong magnetic order, or give one to a crystal that really has none."], "caution": "Some of these results are doubtful; see the notes after them.", "structure": {"cell": {"a": 4.474, "b": 9.902, "c": 5.209, "beta": 97.39}, "sites": [["Ni", "4e", 0.4031, 0.1565, 0.5818], ["P", "4e", 0.1426, 0.6119, 0.3428], ["O", "2a", 0, 0, 0], ["O", "4e", 0.1165, 0.2046, 0.2605], ["O", "4e", 0.2864, 0.5425, 0.1271], ["O", "4e", 0.3817, 0.6788, 0.5369]], "relaxed_in": "r²SCAN+U (U = 2.4 eV on Ni)", "starting_structure": "a measured one from the Crystallography Open Database"}, "values": {"sites": {"Ni": {"Vzz_1e21_V_per_m2": 3.63, "asymmetry": 0.49, "isotope": "61Ni", "quadrupole_coupling_size_MHz": 14.2, "highest_NQR_line_MHz": 7.38}, "P": {"Vzz_1e21_V_per_m2": 6.24, "asymmetry": 0.2}, "O1": {"Vzz_1e21_V_per_m2": 15.5, "asymmetry": 0.07, "Vzz_axis": "towards a neighbouring P", "isotope": "17O", "quadrupole_coupling_size_MHz": 9.62, "highest_NQR_line_MHz": 2.88}, "O2": {"Vzz_1e21_V_per_m2": 9.53, "asymmetry": 0.71, "Vzz_axis": "towards a neighbouring P", "isotope": "17O", "quadrupole_coupling_size_MHz": 5.9, "highest_NQR_line_MHz": 1.64}, "O3": {"Vzz_1e21_V_per_m2": 9.19, "asymmetry": 0.83, "Vzz_axis": "towards a neighbouring P", "isotope": "17O", "quadrupole_coupling_size_MHz": 5.69, "highest_NQR_line_MHz": 1.55}, "O4": {"Vzz_1e21_V_per_m2": 9.38, "asymmetry": 0.84, "Vzz_axis": "towards a neighbouring P", "isotope": "17O", "quadrupole_coupling_size_MHz": 5.81, "highest_NQR_line_MHz": 1.58}}}, "ground_state": {"method": "r²SCAN+U", "program": "our DFT code", "energy_above_hull_meV_per_atom": 0, "magnetic_order": "antiferromagnetic"}, "notes_on_the_results": {"notes": ["By Löwdin's projections, O1's p orbital along the axis of Vzz holds 1.50 electrons, and the two across it 1.85 each on average; O2's p orbital along the axis of Vzz holds 1.57 electrons, and the two across it 1.80 each on average; O4's p orbital along the axis of Vzz holds 1.58 electrons, and the two across it 1.80 each on average. These counts move charge from anions to cations, so they compare only between sites with like neighbours, and to about 0.03 electron. In our tests such counts followed large changes of a gradient, but not always those of about 10%.", "Where the asymmetry is near 1, Vzz's sign and axis say little."]}, "run_times": {"this_property": ["Our DFT code, r²SCAN+U single point with electric field gradients (22 atoms, 168 k-points, spin-polarised): 49 s on 16 vCPUs (AMD EPYC).", "Our DFT code, r²SCAN+U single point (22 atoms, 168 k-points, spin-polarised): 56 s on 16 vCPUs (AMD EPYC).", "Together these used 28 vCPU-minutes."]}}